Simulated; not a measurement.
{"formula": "C24H20Br2N2O4", "space_group": "P-1", "property": "Bader charges", "method": {"name": "r²SCAN+rVV10, with Bader's analysis of the density", "program": "our DFT code", "known_error": "In our tests on over 100 crystals, our DFT code's and VASP's mean charges of an element differed by 0.01 e in the median, and by about 0.3 e at most, in perchlorates, where our DFT code's match a calculation with all the electrons."}, "notes": ["Sites are numbered by element in the order of the structure's list, and are given only where an element's atoms differ by 0.05 e or more.", "A Bader charge is not an oxidation state: in a salt it's usually smaller, and in an alloy it also counts how the atoms share the space.", "Our own script averages the atoms' charges, and gives any maximum of the density on a bond between two like atoms of a non-metal or metalloid to those atoms.", "The remaining notes are on the crystal's structure and ground state.", "In a crystal of molecules, the gap in r²SCAN+rVV10 was typically 35 to 45% narrower than by G₀W₀ in our tests."], "values": {"mean_charges_e": {"C": 0.16, "H": 0.06, "O": -0.95, "N": -0.61, "Br": -0.1}, "charges_of_unlike_sites_e": {"C1": -0.03, "C2": -0.13, "C3": 0.01, "C4": 0.01, "C5": 0.5, "C6": -0.03, "C7": 0.06, "C8": 0.01, "C9": -0.02, "C10": 0.47, "C11": 0.56, "C12": 0.56, "H1": 0.07, "H2": 0.08, "H3": 0.02, "H4": 0.11, "H5": 0.05, "H6": 0.1, "H7": 0.08, "H8": 0.04, "H9": 0.05, "H10": 0.05, "O1": -0.79, "O2": -1.11}, "mean_basin_volumes_Å3": {"C": 9.6, "H": 6.5, "O": 13.7, "N": 14.3, "Br": 34.5}}, "structure": {"cell": {"a": 5.595, "b": 7.219, "c": 13.391, "alpha": 94.14, "beta": 99.08, "gamma": 101.85}, "sites": [["C", "2i", 0.0058, 0.0821, 0.3575], ["C", "2i", 0.0808, 0.7791, 0.3945], ["C", "2i", 0.1414, 0.3138, 0.6669], ["C", "2i", 0.1584, 0.9755, 0.4076], ["C", "2i", 0.1888, 0.3988, 0.1675], ["C", "2i", 0.2164, 0.007, 0.705], ["C", "2i", 0.2099, 0.203, 0.1247], ["C", "2i", 0.2784, 0.2557, 0.941], ["C", "2i", 0.2905, 0.2052, 0.7176], ["C", "2i", 0.3464, 0.2194, 0.0383], ["C", "2i", 0.4752, 0.6999, 0.2088], ["C", "2i", 0.493, 0.259, 0.8976], ["H", "2i", 0.0624, 0.2361, 0.3689], ["H", "2i", 0.0236, 0.1156, 0.098], ["H", "2i", 0.0659, 0.3872, 0.224], ["H", "2i", 0.0986, 0.2731, 0.9062], ["H", "2i", 0.1115, 0.4721, 0.1056], ["H", "2i", 0.2, 0.4672, 0.6756], ["H", "2i", 0.3305, 0.0454, 0.4568], ["H", "2i", 0.3027, 0.1337, 0.1844], ["H", "2i", 0.3311, 0.9222, 0.7454], ["H", "2i", 0.318, 0.7558, 0.2286], ["O", "2i", 0.4149, 0.7962, 0.9463], ["O", "2i", 0.4314, 0.5004, 0.2142], ["N", "2i", 0.3219, 0.7719, 0.0371], ["Br", "2i", 0.2871, 0.6318, 0.4635]], "relaxed_in": "r²SCAN+rVV10", "starting_structure": "a measured one from the Crystallography Open Database"}, "ground_state": {"method": "r²SCAN+rVV10", "program": "our DFT code", "energy_above_hull_meV_per_atom": 338, "magnetic_order": "none"}, "run_times": {"this_property": ["Our DFT code, r²SCAN+rVV10 single point with Bader charges (52 atoms, 84 k-points): 42 s on 16 vCPUs (AMD EPYC)."]}}